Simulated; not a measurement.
{"formula": "Pd8InSb2", "space_group": "Cm", "property": "relaxed structure and formation energy", "method": {"name": "r²SCAN", "program": "dft", "known_error": "On alloys and other crystals with few anions or none in our tests, it missed measured formation enthalpies by 0.05 eV per atom and volumes by 1.5% on average. Its competing phases and elements may have used any of our builds. Put on one zero, their energies agreed within 0.13 meV per atom in nine of ten, but about one magnetic run in fifty ended in another state."}, "notes": ["DFT took every step of the relaxation. No distortion of lower symmetry was looked for, except any that an order of spins or orbitals brings, so the crystal may be unstable against one.", "The values with spin–orbit coupling rest on a further run, with no atom moved. All the others leave it out.", "The hull is built from a list of measured and predicted phases of these elements, in the same method. Most of those were relaxed by a learned potential and then loosely by DFT, which in a few left the potential's cell as it was.", "In our tests the cohesive energies of 22 transition metals missed by 0.4 eV per atom on average, and a compound carries its elements' errors in proportion.", "The states at the Fermi level are averaged over about 0.1 eV.", "A label such as Pd1 counts that element's sites, in the structure's order.", "The formation energy is relative to fcc Pd (ferromagnetic in r²SCAN, unlike the real metal; the moments lower that metal by about 10 meV per Pd atom), tetragonal In and rhombohedral Sb."], "caution": "Some of these results are doubtful; see the notes after them.", "structure": {"cell": {"a": 7.272, "b": 13.493, "c": 4.739, "beta": 126.62}, "sites": [["Pd", "2a", 0, 0, 0], ["Pd", "2a", 0.2333, 0, 0.729], ["Pd", "4b", 0.0982, 0.3789, 0.921], ["Pd", "4b", 0.3137, 0.1708, 0.1439], ["Pd", "4b", 0.3284, 0.311, 0.6454], ["In", "2a", 0.5787, 0, 0.4168], ["Sb", "4b", 0.0496, 0.1606, 0.3677]], "relaxed_in": "r²SCAN", "before_relaxation": {"source": "a calculated one from the Alexandria database", "space_group": "Cm", "cell": {"a": 7.349, "b": 13.592, "c": 4.748, "beta": 126.22}, "sites": [["Pd", "2a", 0, 0, 0], ["Pd", "2a", 0.2383, 0, 0.7325], ["Pd", "4b", 0.0987, 0.3773, 0.9336], ["Pd", "4b", 0.3117, 0.1707, 0.1523], ["Pd", "4b", 0.3268, 0.3091, 0.6559], ["In", "2a", 0.575, 0, 0.4276], ["Sb", "4b", 0.046, 0.16, 0.3752]]}}, "values": {"formation_energy_eV_per_atom": -0.434, "energy_above_hull_meV_per_atom": 47, "cohesive_energy_eV_per_atom": 4.1, "band_gap_eV": 0.0, "states_at_fermi_level_per_eV_per_atom": 0.38, "unenhanced_sommerfeld_coefficient_mJ_per_K2_per_mol_of_atoms": 0.89, "density_g_per_cm3": 10.76, "volume_Å3_per_atom": 16.96, "magnetic_order": "none", "formation_energy_with_spin_orbit_eV_per_atom": -0.427, "band_gap_with_spin_orbit_eV": 0.0, "states_at_fermi_level_with_spin_orbit_per_eV_per_atom": 0.38, "dimensions_of_bonding": 3, "is_polar": true, "nearest_neighbours_Å": {"Pd–Sb": 2.59, "Pd–In": 2.63}, "neighbours": {"Pd1": "1 In at 2.63 Å, 2 Sb at 2.67 Å and 8 Pd at 2.67 to 3.17 Å", "Pd2": "2 Sb at 2.59 Å, 6 Pd at 2.67 to 2.85 Å and 1 In at 2.68 Å", "Pd3": "2 Sb at 2.69 and 3.25 Å, 9 Pd at 2.77 to 3.27 Å and 2 In at 2.83 and 2.93 Å", "Pd4": "3 Sb (1 at 2.66, 1 at 2.69 and 1 at 2.97 Å), 1 In at 2.78 Å and 9 Pd at 2.85 to 3.08 Å", "Pd5": "3 Sb (1 at 2.60, 1 at 2.64 and 1 at 2.81 Å), 8 Pd at 2.82 to 3.08 Å and 1 In at 2.94 Å [distorted anticuboctahedron]", "In": "10 Pd at 2.63 to 2.94 Å", "Sb": "10 Pd at 2.59 to 3.25 Å"}, "lowest_mixture_of_other_formulas": [{"formula": "Pd5InSb", "space_group": "P4/mmm", "share_of_atoms": 0.53, "formation_energy_eV_per_atom": -0.512, "structure_is_by_analogy": true}, {"formula": "Pd20Sb7", "space_group": "R-3", "share_of_atoms": 0.409, "formation_energy_eV_per_atom": -0.439, "structure_is_from": "the Materials Project"}, {"formula": "Pd3In", "space_group": "I4/mmm", "share_of_atoms": 0.061, "formation_energy_eV_per_atom": -0.503, "structure_is_from": "the Materials Project"}], "energy_above_that_mixture_meV_per_atom": 47}, "notes_on_the_results": {"notes": ["Started from a learned potential's guess instead, DFT relaxes the crystal into another form, which isn't clearly lower.", "Another structure of this formula, one from Alexandria in space group C2/m, lies 5 meV per atom below the crystal, which counts as a tie, and has nearly the same volume.", "No lower state came from starting with parallel spins."]}, "run_times": {"relaxation_and_ground_state": ["The learned potential PET-MAD, first guess at the structure, which DFT may not use (11 atoms): 15 s on 4 vCPUs (AMD EPYC).", "r²SCAN single point, 4 runs (11 atoms): from 39 s (54 k-points, spin-polarised) to 40 s (200 k-points, light settings) on 4 vCPUs (Intel Xeon), summing to 2.6 min.", "r²SCAN single point, 6 runs (11 atoms): from 16 s (200 k-points, spin-polarised, light settings) to 41 s (540 k-points) on 16 vCPUs (Intel Xeon), summing to 2.8 min.", "r²SCAN relaxation, 3 runs (11 atoms): from 17 s (90 k-points, 4 steps) to 33 s (216 k-points, 5 steps) on 16 vCPUs (Intel Xeon), summing to 71 s.", "r²SCAN single point with band energies (11 atoms, 240 k-points, bands at 346 k-points): 70 s on 16 vCPUs (Intel Xeon).", "r²SCAN single point with density of states (11 atoms, 90 k-points, 720-point k-mesh for the density of states): 29 s on 16 vCPUs (Intel Xeon).", "r²SCAN+SOC single point with density of states (11 atoms, 90 k-points, 720-point k-mesh for the density of states): 2.3 min on 16 vCPUs (Intel Xeon).", "Together these used 2.3 vCPU-hours."]}}